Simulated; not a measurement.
{"formula": "SiC", "crystal": "3C-SiC", "space_group": "F-43m", "property": "how much a point defect lowers the lattice thermal conductivity", "of": {"defect": "As on C's site", "site": "4c (0.25, 0.25, 0.25)", "charge": 1, "unpaired_electrons": 0, "guest's_distance_from_that_site_in_r²SCAN_Å": 0.0, "masses_amu": {"As": 74.9, "C": 12.0}, "1e20_per_cm3_as_percent_of_the_atoms": 0.1}, "series": ["Defects on C's site in 3C-SiC, at a charge of +1, as scatterers of heat", "As on C's site in 3C-SiC, at each charge, as a scatterer of heat", "As on C's site in different crystals, at a charge of +1, as a scatterer of heat"], "method": {"programs": "VASP 6.6.1 for the forces, phono3py 4.13 for three-phonon scattering and the Boltzmann equation, FourPhonon 1.3 for four-phonon scattering, and our own scripts for the sum over the three lowest branches, isotope scattering (by Tamura's formula), relaxations, force constants and T-matrix", "steps": ["The defect's spin and starting structure were taken from a separate search of ours in VASP, among several structures. By that search's energies in r²SCAN, set against HSE06's band edges, this is its stable charge for Fermi levels from 0 to 2.19 eV above the valence-band top, in a gap of 2.23 eV.", "It was relaxed in r²SCAN in supercells of 64 and 216 sites, and from r²SCAN's structure in HSE06 and in PBEsol in 64, each at that method's own lattice constants, in a uniform background charge. Since one k-point can distort a defect in the small supercell, r²SCAN relaxed it there with 4 symmetric ones, and the force that one alone then leaves was taken out of the other two methods' relaxations. Its distances and stretching constants are given for the large supercell in r²SCAN, and for the small one in the other two.", "In each of those, force constants were calculated for the guest and its first neighbours, and for any far-moved or spin-bearing atoms and their neighbours, by moves of ±0.02 Å, with symmetry used for equivalent atoms. In r²SCAN's small supercell that was done for the nearest 17 atoms, out to about the second neighbours, and every method takes the outer ones' part from there. HSE06 and PBEsol take the change from the small supercell to the large one from r²SCAN. Further out, to about 8 Å, the change in the force constants comes from the defect's strain and the pure crystal's third-order constants.", "Each phonon's rate of scattering is the T-matrix's, which holds to all orders for one defect in an endless crystal (after Mingo and others, 2010). It's averaged over the defect's orientations, multiplied by the concentration, and added to the phonon's other rates. A rate that is given for a frequency is a weighted mean over the phonons within about 12% of it, each scaled to it as the fourth power (or within about 20% and as the square, for the pure crystal's). So near a sharp resonance it can be far from the rate at that very frequency. Mass and bonds interfere, so their separate parts don't add up to the whole. A resonance here is a frequency at which one scattering channel's phase shift rises through an odd multiple of π/2, where that channel scatters as strongly as it can. It may be sharp or very broad, and is counted only if the shift goes on by at least 0.1π before it falls back. The shifts are found with the crystal's spectrum smoothed over about 0.2% of its highest frequency, so a resonance that needs a sharper feature of that spectrum, such as a flat band's edge, isn't counted. In 200 tests on coarser grids of frequencies and wavevectors, 96% gave the same result within 3%. In the others the lowest resonance moved by up to 60%, or was found on only one grid.", "The pure crystal was relaxed in each method, at 0 K and with no thermal expansion. HSE06's was relaxed in r²SCAN with the hybrid's change in the forces and stress added, as found in a supercell of 64 atoms.", "Its harmonic force constants come from moving each atom by ±0.02 Å, in r²SCAN in a supercell of 216 atoms. HSE06's and PBEsol's are those, plus the method's own difference from r²SCAN in 64 atoms. Each supercell has one k-point, away from Γ, and a cutoff of 420 eV. The dipoles' long-range part has VASP's Born charges in PBEsol, and the electronic permittivity in r²SCAN from our DFT code. It's multiplied by 1.02 in HSE06 and 0.92 in PBEsol, as fitted to their distant force constants.", "Its third- and fourth-order constants were fitted to the forces in small, randomly shaken supercells, in r²SCAN and in PBEsol. HSE06 has no fit of its own. It takes r²SCAN's, with the third order multiplied by 1.02, the ratio of the two methods' cubic forces in one shaken supercell.", "The conductivity is the lattice's alone, with three-phonon, four-phonon and natural isotope scattering, and is a mean over directions unless one is named. Relaxation times were summed over a mesh of 29,791 wavevectors, except in the three lowest branches, which our own script summed over 6,000 distinct ones that crowd towards Γ. There the three- and four-phonon rates are interpolated, with the three-phonon ones near Γ calculated on meshes two and four times as fine. For longer waves than were calculated, both are taken to fall as the square of the frequency. What the full solution of the Boltzmann equation adds to the relaxation times' result was taken from a mesh of 9,261 wavevectors, and the tunnelling between branches was added."], "known_error": "This method missed our pass mark against measurements at 300 K. For 11 impurities that give few free carriers, r²SCAN's added thermal resistivity is typically off by a factor of 1.6, either way, where the mark was 1.5. The worst three are off by 2.5 to 3, and the conductivity itself typically by 22%. Of 21 pairs of their samples that differ clearly, 15 are in the right order. A twelfth impurity gave no result. It's much worse for dopants that give free carriers. For five in Si, 3C-SiC and GaN, the measured added resistivity is typically four times r²SCAN's, and can be far more, probably because the carriers' own scattering is left out. So these values aren't those of a crystal with that many free carriers. The change in the force constants is cut off beyond the nearest atoms, in every method alike. Against r²SCAN's own forces for a frozen sound wave, on ten dopants, that put the bonds' part of the scattering off by about 10% in the middle of the acoustic band, and by a typical factor of 1.5 (2.7 at worst) at the lowest frequencies tested, either way. Against published calculations of 12 defects, r²SCAN's added resistivity is within 40% for nine. For three shallow dopants it's about two to four times smaller than theirs, which we haven't explained."}, "results": {"r²SCAN": {"mean_conductivity_at_300_K_without_free_carriers_W_per_m_K": {"pure": 477, "1e17 per cm³": 475, "1e18 per cm³": 456, "1e19 per cm³": 368, "1e20 per cm³": 201, "1e21 per cm³": 70.0}, "defects_per_cm3_that_lower_it_by": {"a tenth": 2.8e+18, "half": 6.1e+19}, "with_1e20_defects_per_cm3": {"fall_at_300_K_percent": 58, "added_thermal_resistivity_at_300_K_m_K_per_kW": 2.9, "conductivity_at_300_K_with_part_of_the_scattering_W_per_m_K": {"the change of mass alone": 212, "the change of the bonds alone": 338}, "other_conductivities_W_per_m_K": {"at 200 K": {"pure": 921, "with_defects": 289}, "at 400 K": {"pure": 317, "with_defects": 158}, "at 600 K": {"pure": 190, "with_defects": 113}, "with boundaries that limit free paths to 20 nm, at 300 K": {"pure": 37.9, "with_defects": 29.4}, "with boundaries that limit free paths to 100 nm, at 300 K": {"pure": 115, "with_defects": 63.2}, "with boundaries that limit free paths to 1000 nm, at 300 K": {"pure": 282, "with_defects": 105}}, "below_which_half_of_the_heat_is_carried_by_relaxation_times_at_300_K": {"frequency_THz": {"pure": 5.7}, "free_path_nm": {"pure": 470}}, "mean_scattering_rates_of_phonons_at_300_K_per_ns": {"2 THz": {"by_the_defects": 0.45, "by_their_mass_alone": 0.38, "by_their_bonds_alone": 0.035, "in_the_pure_crystal": 1.9}, "3 THz": {"by_the_defects": 3.4, "by_their_mass_alone": 2.5, "by_their_bonds_alone": 0.2, "in_the_pure_crystal": 9.2}, "4 THz": {"by_the_defects": 23, "by_their_mass_alone": 12, "by_their_bonds_alone": 0.82, "in_the_pure_crystal": 8.1}, "6 THz": {"by_the_defects": 320, "by_their_mass_alone": 210, "by_their_bonds_alone": 6.9, "in_the_pure_crystal": 25}, "8 THz": {"by_the_defects": 100, "by_their_mass_alone": 120, "by_their_bonds_alone": 69, "in_the_pure_crystal": 28}, "12 THz": {"by_the_defects": 84, "by_their_mass_alone": 60, "by_their_bonds_alone": 59, "in_the_pure_crystal": 100}}}, "lowest_resonance": {"frequency_THz": 5.6}, "the_guest's_neighbours": [{"to": "4 Si", "distance_Å": 2.19, "stretching_constant_eV_per_Å2": 15.2}], "C's_neighbours_in_the_pure_crystal": [{"to": "4 Si", "distance_Å": 1.89, "stretching_constant_eV_per_Å2": 10.0}], "principal_stiffnesses_against_moving_that_atom_alone_eV_per_Å2": {"As": [26.9, 26.9, 26.9], "C in the pure crystal": [25.4, 25.4, 25.4]}}, "HSE06": {"mean_conductivity_at_300_K_without_free_carriers_W_per_m_K": {"pure": 517, "1e17 per cm³": 514, "1e18 per cm³": 490, "1e19 per cm³": 390, "1e20 per cm³": 208, "1e21 per cm³": 70.9}, "defects_per_cm3_that_lower_it_by": {"a tenth": 2.4e+18, "half": 5.3e+19}, "with_1e20_defects_per_cm3": {"fall_at_300_K_percent": 60, "added_thermal_resistivity_at_300_K_m_K_per_kW": 2.9, "conductivity_at_300_K_with_part_of_the_scattering_W_per_m_K": {"the change of mass alone": 221, "the change of the bonds alone": 353}, "other_conductivities_W_per_m_K": {"at 200 K": {"pure": 986, "with_defects": 295}, "at 400 K": {"pure": 344, "with_defects": 164}, "at 600 K": {"pure": 207, "with_defects": 118}, "with boundaries that limit free paths to 20 nm, at 300 K": {"pure": 39.1, "with_defects": 30.2}, "with boundaries that limit free paths to 100 nm, at 300 K": {"pure": 121, "with_defects": 65.4}, "with boundaries that limit free paths to 1000 nm, at 300 K": {"pure": 305, "with_defects": 109}}, "below_which_half_of_the_heat_is_carried_by_relaxation_times_at_300_K": {"frequency_THz": {"pure": 5.8}, "free_path_nm": {"pure": 510}}, "mean_scattering_rates_of_phonons_at_300_K_per_ns": {"2 THz": {"by_the_defects": 0.47, "by_their_mass_alone": 0.38, "by_their_bonds_alone": 0.04, "in_the_pure_crystal": 1.9}, "3 THz": {"by_the_defects": 3.6, "by_their_mass_alone": 2.5, "by_their_bonds_alone": 0.23, "in_the_pure_crystal": 8.5}, "4 THz": {"by_the_defects": 25, "by_their_mass_alone": 12, "by_their_bonds_alone": 0.94, "in_the_pure_crystal": 7.4}, "6 THz": {"by_the_defects": 300, "by_their_mass_alone": 210, "by_their_bonds_alone": 8.1, "in_the_pure_crystal": 22}, "8 THz": {"by_the_defects": 100, "by_their_mass_alone": 110, "by_their_bonds_alone": 82, "in_the_pure_crystal": 28}, "12 THz": {"by_the_defects": 86, "by_their_mass_alone": 58, "by_their_bonds_alone": 61, "in_the_pure_crystal": 91}}}, "lowest_resonance": {"frequency_THz": 5.5}, "the_guest's_neighbours": [{"to": "4 Si", "distance_Å": 2.18, "stretching_constant_eV_per_Å2": 16.2}], "C's_neighbours_in_the_pure_crystal": [{"to": "4 Si", "distance_Å": 1.88, "stretching_constant_eV_per_Å2": 10.5}], "principal_stiffnesses_against_moving_that_atom_alone_eV_per_Å2": {"As": [27.1, 27.1, 27.1], "C in the pure crystal": [26.1, 26.1, 26.1]}}, "PBEsol": {"mean_conductivity_at_300_K_without_free_carriers_W_per_m_K": {"pure": 463, "1e17 per cm³": 460, "1e18 per cm³": 438, "1e19 per cm³": 348, "1e20 per cm³": 187, "1e21 per cm³": 64.6}, "defects_per_cm3_that_lower_it_by": {"a tenth": 2.3e+18, "half": 5.4e+19}, "with_1e20_defects_per_cm3": {"fall_at_300_K_percent": 60, "added_thermal_resistivity_at_300_K_m_K_per_kW": 3.2, "conductivity_at_300_K_with_part_of_the_scattering_W_per_m_K": {"the change of mass alone": 201, "the change of the bonds alone": 315}, "other_conductivities_W_per_m_K": {"at 200 K": {"pure": 892, "with_defects": 269}, "at 400 K": {"pure": 306, "with_defects": 146}, "at 600 K": {"pure": 182, "with_defects": 104}, "with boundaries that limit free paths to 20 nm, at 300 K": {"pure": 37.5, "with_defects": 29.0}, "with boundaries that limit free paths to 100 nm, at 300 K": {"pure": 113, "with_defects": 62.3}, "with boundaries that limit free paths to 1000 nm, at 300 K": {"pure": 279, "with_defects": 103}}, "below_which_half_of_the_heat_is_carried_by_relaxation_times_at_300_K": {"frequency_THz": {"pure": 5.5}, "free_path_nm": {"pure": 510}}, "mean_scattering_rates_of_phonons_at_300_K_per_ns": {"2 THz": {"by_the_defects": 0.56, "by_their_mass_alone": 0.45, "by_their_bonds_alone": 0.05, "in_the_pure_crystal": 2.6}, "3 THz": {"by_the_defects": 4.8, "by_their_mass_alone": 3.1, "by_their_bonds_alone": 0.3, "in_the_pure_crystal": 8.7}, "4 THz": {"by_the_defects": 44, "by_their_mass_alone": 16, "by_their_bonds_alone": 1.2, "in_the_pure_crystal": 7.2}, "6 THz": {"by_the_defects": 180, "by_their_mass_alone": 230, "by_their_bonds_alone": 12, "in_the_pure_crystal": 25}, "8 THz": {"by_the_defects": 110, "by_their_mass_alone": 91, "by_their_bonds_alone": 110, "in_the_pure_crystal": 32}, "12 THz": {"by_the_defects": 84, "by_their_mass_alone": 67, "by_their_bonds_alone": 49, "in_the_pure_crystal": 100}}}, "lowest_resonance": {"frequency_THz": 5.1}, "the_guest's_neighbours": [{"to": "4 Si", "distance_Å": 2.19, "stretching_constant_eV_per_Å2": 15.2}], "C's_neighbours_in_the_pure_crystal": [{"to": "4 Si", "distance_Å": 1.89, "stretching_constant_eV_per_Å2": 10.1}], "principal_stiffnesses_against_moving_that_atom_alone_eV_per_Å2": {"As": [24.9, 24.9, 24.9], "C in the pure crystal": [24.3, 24.3, 24.3]}}}, "agreement": "At 300 K, 1e20 of these defects per cm³ lower the mean conductivity by 58% in r²SCAN, 60% in HSE06 and 60% in PBEsol. So the methods agree closely on the added resistivity, whose largest value is 1.11 times the smallest. Beside that of the C that it replaces, the guest's mean stiffness is 6% higher in r²SCAN, 4% higher in HSE06 and 2% higher in PBEsol. In every method the change of mass alone scatters more than that of the bonds. The lowest resonance is at 5.6 THz in r²SCAN, 5.5 THz in HSE06 and 5.1 THz in PBEsol.", "structure": {"host": {"cell_in_Å": {"r²SCAN": {"a": 4.354}, "HSE06": {"a": 4.344}, "PBEsol": {"a": 4.358}}, "sites_in_r²SCAN": [["Si", "4a", 0.0, 0.0, 0.0], ["C", "4c", 0.25, 0.25, 0.25]], "starting_structure": "a measured one from the Crystallography Open Database"}, "the_guest's_place_in_r²SCAN_as_fractions_of_the_cell": [0.25, 0.25, 0.25], "nearby_atoms_in_r²SCAN_in_Å_from_the_guest_with_x_along_a_and_y_in_the_plane_of_a_and_b": [["As", 0.0, 0.0, 0.0], ["Si", -1.27, -1.27, -1.27], ["Si", 1.27, 1.27, -1.27], ["Si", 1.27, -1.27, 1.27], ["Si", -1.27, 1.27, 1.27], ["C", 2.23, 2.23, 0.0], ["C", -2.23, -2.23, 0.0], ["C", -2.23, 0.0, -2.23], ["C", 0.0, 2.23, -2.23], ["C", 2.23, 0.0, 2.23], ["C", 0.0, -2.23, 2.23], ["C", 2.23, -2.23, 0.0], ["C", 0.0, -2.23, -2.23], ["C", 2.23, 0.0, -2.23], ["C", -2.23, 2.23, 0.0], ["C", -2.23, 0.0, 2.23], ["C", 0.0, 2.23, 2.23]]}, "notes": {"on all the methods": ["These values are for this defect alone, spread at random, with no clusters or precipitates. The higher concentrations may be far more than the crystal can dissolve.", "A charged defect comes with free carriers or with other defects that balance its charge, and their own scattering is left out, as is any heat that carriers conduct. For a shallow dopant, the free carriers can scatter more than the dopant does.", "The charge's pull on the ions is included only within the supercell. In 16 tests in r²SCAN, carrying it on to 11 Å by Coulomb's law typically raised the added resistivity by about 10% (from −4 to +21%), so it's probably a little low here, unless other charges screen that pull. The rates at the lowest frequencies typically rose by half, and at most nearly threefold, while some others fell. In 56 more tests it moved the lowest resonance by over 10% in about a tenth, and at most by a factor of two.", "Spin–orbit coupling is left out.", "In r²SCAN, the added resistivity at 1e20 per cm³ changes by 5.5% without the finest mesh of wavevectors, by relaxation times, and by 0.2% if the second neighbours' own force constants come from the strain alone.", "The pure crystal's own force constants and scattering rates were calculated once beforehand, in 93 core-hours, which the runs below leave out.", "VASP prints its BRMIX warning once in a charged cell's first, rough run, since that starts from neutral atoms' density. That one is harmless."]}, "run_times": ["r²SCAN relaxation in VASP, 2 runs (64 to 216 atoms): 200 to 547 s each on 32 vCPUs (AMD EPYC, Intel Xeon).", "r²SCAN relaxation in VASP (64 atoms): 40 s on 16 vCPUs (AMD EPYC).", "r²SCAN force constants in VASP (64 atoms): 328 s on 16 vCPUs (AMD EPYC).", "the change in the force constants, and the supercell's stability, 4 runs: 1 to 2 s each on 4 vCPUs (Intel Xeon).", "r²SCAN force constants in VASP, 2 runs (216 atoms): 779 to 1,040 s each on 32 vCPUs (AMD EPYC).", "the T-matrix, and the Boltzmann equation in phono3py, 3 runs: 313 to 542 s each on 16 vCPUs (AMD EPYC, Intel Xeon).", "the scattering's phase shifts, for any resonances, 3 runs: 92 to 99 s each on 16 vCPUs (Intel Xeon).", "HSE06 relaxation in VASP (64 atoms): 115 s on 16 vCPUs (Intel Xeon).", "HSE06 force constants in VASP (64 atoms): 575 s on 16 vCPUs (AMD EPYC).", "PBEsol relaxation in VASP (64 atoms): 58 s on 16 vCPUs (AMD EPYC).", "PBEsol force constants in VASP (64 atoms): 107 s on 16 vCPUs (AMD EPYC)."]}